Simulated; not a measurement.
{"property": "adsorption energy", "adsorbate": "HNEt2", "adsorbate_name": "diethylamine", "adsorbate_formula": "C4H11N", "surface": "bare Ir(111)", "series": ["Adsorption of the secondary amines on bare Ir(111), changing the alkyl groups", "Adsorption of HNEt2 on the close-packed faces of bare metals, changing the metal"], "definition": "The energy of the slab with one adsorbate, less those of the relaxed clean slab and the free adsorbate, so that a negative one means binding. It has no zero-point, thermal or spin–orbit term.", "method": "Plane-wave PAW DFT, with a dipole correction and Gaussian smearing of 0.2 eV, extrapolated to none. r²SCAN+rVV10 relaxed the slabs at a cutoff of 570 eV with a shifted 2×2 mesh, and their energies are single points with a shifted 3×3 mesh. rev-vdW-DF2 and vdW-DF2 each relaxed the lowest structure and its references again, with no search of its own (so a looser form may be lower in it) and with the slab scaled to its own lattice, at 510 eV (570 for vdW-DF2). The free adsorbate is in a box, at Γ with 0.01 eV of smearing, relaxed from a conformer that the learned potential OrbMol chose. The DFT code's cutoffs are the middle of a smooth edge, and its single points have its search for lower electronic states. The slab's runs have no spin.", "slab": "The slab was cut from the bulk crystal, with 4 atomic layers. The lowest 2 are held at the bulk's places. Its cell has 64 Ir, and one adsorbate on one side, which is 0.98 per nm².", "search": "The learned potential PET-MAD with D3 and another learned potential proposed poses from 240 starts and 48 further moves. DFT took a few steps in 4 trials, and went on to relax 3. The search was for the whole molecule, and didn't look for its reactions, whose products may lie much lower. Starts were put in contact, so a barrier may lie between the gas and a structure here.", "known_errors": "Against 16 measured energies of NH₃ and small organic molecules on Cu, Ag, Au and Pt, r²SCAN+rVV10 failed our check. It missed them by 0.22 eV on average (31% of their mean), always binding too strongly, and changes between like cases by 0.22 eV (42%). The other methods' errors in the energies were 11% in rev-vdW-DF2, 34% in vdW-DF2 and 55% in RPBE (4 cases). Against the RPA on its own structures, on Cu, Ru, Mo and TiN, r²SCAN+rVV10 bound molecules more strongly by 0.42 eV on average (44%, in 38 cases), and atoms and radicals by 0.45 eV (12%, in 17). rev-vdW-DF2 did so by 21% and 13%. In 70 random cases, two searches that were at least as thorough as this one differed by over 0.05 eV in five (by up to 1.2 eV, or about 50%), and in a sixth only one of them found a minimum with the molecule whole. So a lower structure is missed in a few per cent or more. In 25 cases, 1.3 to 2 times the area moved the energy by 0.02 eV on average (1%), and 0.19 at most. On ten metallic faces two more held layers moved CO's and O's energies by 0.06 eV on average (2%), and by 0.13 at most. ", "adsorption_energy_eV": {"r²SCAN+rVV10": -1.77, "rev-vdW-DF2": -1.53}, "log10_of_the_desorption_rate_per_s": {"about": "Only an estimate, which takes the binding energy for the barrier. Its prefactor of 1e16 per second is assumed, and could be off by two or three powers of ten. Each 0.1 eV of error in the energy is about another, and r²SCAN+rVV10 mostly binds too strongly, so the true rate is probably higher, and may lie outside the range. A reaction may come first.", "150 °C": {"r²SCAN+rVV10": -5, "range_over_the_functionals": [-5, 3]}, "300 °C": {"r²SCAN+rVV10": 0, "range_over_the_functionals": [0, 6]}}, "in_r²SCAN+rVV10": {"geometry": {"about": "A bond here is a distance within 0.4 Å of the sum of two covalent radii, or 0.3 Å with H.", "binding": "Its N is bonded to 1 Ir of the surface.", "bonds_to_the_surface": {"adsorbate N (which had bonds to 2 C and 1 H) to surface Ir": {"ang": [2.19], "bond_index_ICOBI": [0.39]}}, "height_of_its_lowest_N_over_the_outermost_Ir_ang": 2.3, "its_most_changed_bonds_free_and_adsorbed_ang": {"C–N": [[1.455, 1.495], [1.455, 1.487]], "C–H": [[1.105, 1.092], [1.105, 1.097], [1.093, 1.1], [1.095, 1.098]]}, "angles_free_and_adsorbed_deg": {"at its bonded N": [[109.0, 109.0, 113.2], [106.1, 106.6, 112.7]]}, "largest_move_in_the_slab_but_for_H_ang": {"Ir": 0.12}, "shortest_distance_to_its_periodic_images_ang": 6.49}, "parts_of_the_energy_eV": {"straining_the_slab": 0.11, "straining_the_adsorbate": 0.18, "between_its_periodic_images_without_the_slab": 0.0, "joining_the_two_in_those_shapes": -2.06}, "rVV10's_term_within_the_whole_eV": -0.57, "bader_charges_e": {"net_on_the_adsorbate's_atoms": 0.21, "at_its_closest_bonds_before_and_after": {"adsorbate N (which had bonds to 2 C and 1 H)": [-1.04, -0.99], "surface Ir": [-0.07, 0.12]}}, "dipole_of_the_free_adsorbate_debye": 0.85, "work_function_clean_and_covered_eV": [5.63, 4.16], "d_band_centre_of_the_clean_site_from_the_fermi_level_eV": {"Ir": -2.32}, "other_relaxed_structures": [{"binding": "2 of its H are each bonded to 1 Ir of the surface.", "closest_bonds": ["adsorbate H (which had bonds to 1 C) to surface Ir, 1.94 Å", "adsorbate H (which had bonds to 1 C) to surface Ir, 1.94 Å"], "energy_from_the_same_zero_eV": -1.24}], "structure": {"about": "In Å, from the slab's nearest atom, with z along the outward normal.", "cell_ang": [[10.844, 0.0, 0.0], [-5.422, 9.391, 0.0], [0.0, 0.0, 28.0]], "adsorbate": ["C 1.32 -1.69 3.19", "C 1.21 -0.21 2.92", "N -0.02 0.19 2.18", "C -1.27 -0.28 2.85", "C -1.40 0.18 4.29", "H 0.59 -2.04 3.92", "H 1.18 -2.28 2.27", "H 2.32 -1.91 3.57", "H 1.25 0.36 3.86", "H 2.06 0.14 2.31", "H -0.05 1.21 2.21", "H -1.30 -1.37 2.76", "H -2.10 0.11 2.26", "H -2.39 -0.09 4.66", "H -0.66 -0.27 4.95", "H -1.31 1.27 4.36"], "nearest_atoms_of_the_slab": ["Ir 0.00 0.00 0.00", "Ir 1.36 -2.36 -0.12", "Ir -2.74 0.01 -0.13", "Ir 2.73 0.01 -0.13", "Ir -1.36 2.38 -0.12", "Ir 1.36 2.38 -0.13", "Ir -1.37 -2.35 -0.13", "Ir 0.00 -4.69 -0.12", "Ir 2.71 -4.69 -0.12", "Ir 4.07 -2.34 -0.12", "Ir -4.07 2.36 -0.12", "Ir 4.06 2.36 -0.12"]}}, "as_the_other_functionals_relaxed_it": {"rev-vdW-DF2": {"lattice_longer_by_percent": 0.6, "bond_from_its_N_to_Ir_ang": 2.21}, "vdW-DF2": {"lattice_longer_by_percent": 4.0, "bond_from_its_N_to_Ir_ang": 2.33}}, "orbital_levels_from_the_vacuum_eV": {"about": "An empty level within 1.2 eV of the vacuum is left out.", "r²SCAN+rVV10": {"free_adsorbate": {"highest_filled": -5.28}}}, "runs_below": "They are those on the slab with its adsorbate, and any that ran out of memory. The references' had like inputs, and are left out with their warnings. The first steps were stopped after six on purpose, which the DFT code can call a failure.", "run_times": ["relaxations with a learned potential, and not DFT (80 atoms): 35 s on one shared H100.", "search for poses with the learned potential PET-MAD-S 1.6.0 and D3 (80 atoms): 679 s on 16 vCPUs (Intel Xeon).", "r²SCAN+rVV10 first steps from several poses in the DFT code (80 atoms): 1,184 s on 8 vCPUs (AMD EPYC).", "r²SCAN+rVV10 relaxation, 2 runs (80 atoms): 324 to 343 s each on 8 vCPUs (AMD EPYC, Intel Xeon).", "r²SCAN+rVV10 single point, 2 runs (80 atoms): 508 to 1,164 s each on 8 vCPUs (AMD EPYC, Intel Xeon).", "rev-vdW-DF2 relaxation (80 atoms): 244 s on 8 vCPUs (Intel Xeon).", "rev-vdW-DF2 single point (80 atoms): 210 s on 8 vCPUs (Intel Xeon).", "vdW-DF2 relaxation (80 atoms): 848 s on 8 vCPUs (Intel Xeon).", "vdW-DF2 single point (80 atoms): 189 s on 8 vCPUs (Intel Xeon)."]}